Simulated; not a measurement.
{"formula": "SrCaPt2Sn4", "space_group": "Amm2", "property": "orbital make-up of the electronic states", "method": {"name": "r²SCAN, with Löwdin's projections of the states", "program": "our DFT code", "known_error": "In our tests on 61 crystals, our DFT code and VASP agreed within 0.05 eV on a centre and 1 point on a share nine times in ten, but another choice of orbitals often changes a share by 10 to 60% of itself, and typically moves a centre by 0.1 eV, or by 0.3 for an early metal's d and 0.7 for a metal's p."}, "notes": ["Our DFT code projects the states on free atoms' orbitals, made orthogonal by Löwdin's method, and our own script averages over energy, so counts and shares are approximate.", "A shell's centre is the mean energy of the middle 80% of its filled states, over all its element's atoms, and its marks are the means around their 10% and 90% points. Its count includes its share of the bonds, so a formally empty shell has one too.", "Energies are from the Fermi level, and states are counted down to −12 eV, or −17 for Sn 5s and Sn 5p. A shell may have gaps between its marks, so its centre is a mean and needn't be a level. Weight in a distant band can pull a mark far out, and the centre too.", "Densities of states are of both spins, and are converged to about 5%, except beside narrow peaks and in dips. Those at the Fermi level are averaged over about 0.1 eV, so beside a steep edge they take in its tail.", "The rest of the states lies in shells that aren't named, such as most elements' outer s, or in no orbital, as between the atoms. Most metals' empty p shells aren't projected on, so their neighbours' counts and shares take in part of that weight.", "The empty d shells of Sr and Ca are projected on for the shares, and not for the counts.", "The d shells of Sr and Ca are wide enough to take in part of the neighbours' states, so their weight at the Fermi level can be too high.", "These states are calculated without spin–orbit coupling, which would split Pt 5d and Sn 5p."], "values": {"filled_shells": {"Pt 5d": {"electrons_per_atom": 9.1, "centre_eV": -3.73, "lower_mark_eV": -5.2, "upper_mark_eV": -2.2}, "Sn 5s": {"electrons_per_atom": 1.6, "centre_eV": -7.51, "lower_mark_eV": -10.0, "upper_mark_eV": -2.2}, "Sn 5p": {"electrons_per_atom": 2.9, "centre_eV": -3.21, "lower_mark_eV": -6.8, "upper_mark_eV": -0.7}}, "states_at_the_fermi_level_per_eV_per_atom": 0.29, "mean_states_per_eV_per_atom_in_ranges_from_the_fermi_level": {"−1.5 to 0 eV": 0.39, "−0.3 to 0 eV": 0.31, "0 to 0.3 eV": 0.32, "0 to 1.5 eV": 0.37}, "shares_at_the_fermi_level_percent": {"Sn 5p": 46, "Pt 5d": 15, "Sn 5s": 11, "Sr 4d": 10, "Ca 3d": 9, "the rest": 8}, "states_at_the_fermi_level_per_eV_per_atom_of_its_element": {"Sr 4d": 0.24, "Ca 3d": 0.21, "Pt 5d": 0.17, "Sn 5s": 0.068, "Sn 5p": 0.27}}, "structure": {"cell": {"a": 7.6, "b": 4.407, "c": 11.526}, "sites": [["Sr", "2a", 0, 0, 0], ["Ca", "2b", 0.5, 0, 0.132], ["Pt", "2a", 0, 0, 0.2733], ["Pt", "2b", 0.5, 0, 0.8601], ["Sn", "4c", 0.2066, 0, 0.7125], ["Sn", "4c", 0.2984, 0, 0.4173]], "relaxed_in": "r²SCAN", "starting_structure": "a calculated one from the Open Quantum Materials Database"}, "ground_state": {"method": "r²SCAN", "program": "our DFT code", "energy_above_hull_meV_per_atom": 24, "magnetic_order": "none"}, "notes_on_the_results": {"notes": ["Within 1.5 eV of the Fermi level the density of states, per eV and atom and averaged over about 0.1 eV, is highest (0.68) at the upper end of that range. Within 1.5 eV of the Fermi level it is lowest (0.25) at +0.60 eV."]}, "run_times": {"this_property": ["Our DFT code, r²SCAN single point with density of states, 2 runs (8 atoms, 405 k-points, 2,304-point k-mesh for the density of states): 56 to 62 s each on 16 vCPUs (AMD EPYC).", "Of these, the runs added for the analysis of the shells (methods run: r²SCAN) used 15 vCPU-minutes.", "Of these, the runs added for the analysis of the Fermi level (methods run: r²SCAN) used 17 vCPU-minutes.", "A calculation may also rest on runs that weren't added for it."]}}